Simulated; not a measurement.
{"formula": "Na3SrEu2Bi3", "space_group": "Amm2", "property": "magnetic ground state among collinear orders", "method": {"name": "r²SCAN+rVV10", "program": "dft", "known_error": "On compounds whose moments are Eu's in our tests, it told rightly whether a magnet has a net moment or is an antiferromagnet in 40 of 65, gave a net moment to 25 of the 51 antiferromagnets, and gave moments to all 6 that have no magnetic order. Its competing phases and elements may have used any of our builds. Put on one zero, their energies agreed within 0.13 meV per atom in nine of ten, but about one magnetic run in fifty ended in another state."}, "notes": ["The moments are spins alone, and a site's is that within a sphere whose radius is about 0.4 of its atom's shortest bond.", "The values with spin–orbit coupling rest on a further run, with no atom moved and the spins started along c. All the others leave it out.", "r²SCAN can make the volume of a compound of divalent Eu 5% too small.", "r²SCAN puts europium's filled 4f states too high, so the real gap may be much wider than r²SCAN's.", "The ground state's two gaps alone don't show whether spin–orbit coupling has inverted the bands.", "With spin–orbit coupling a gap in r²SCAN+rVV10 is usually too narrow, unless the bands are inverted, so it needn't be nearer the real one than the gap without."], "caution": "Some of these results are doubtful; see the notes after them.", "structure": {"cell": {"a": 4.893, "b": 14.349, "c": 8.219}, "sites": [["Na", "2a", 0, 0, 0], ["Na", "4d", 0, 0.1205, 0.3627], ["Sr", "2b", 0.5, 0, 0.6634], ["Eu", "4e", 0.5, 0.2091, 0.0348], ["Bi", "2b", 0.5, 0, 0.238], ["Bi", "4d", 0, 0.1687, 0.7439]], "relaxed_in": "r²SCAN+rVV10", "starting_structure": "a calculated one from the Open Quantum Materials Database"}, "values": {"magnetic_order": "antiferromagnetic", "kind_of_order_is_decided_in_this_method": true, "net_moment_μB_per_formula_unit": 0.0, "site_moments_μB": {"Eu": [6.98, -6.98]}, "with_spin_orbit": {"sizes_of_spin_moments_μB": {"Eu": 6.95}}, "without_it_on_the_same_k_points": {"sizes_of_spin_moments_μB": {"Eu": 6.98}}, "list_of_orders": [{"order": "the ground state's order (spins opposed in none of the Eu–Eu pairs at 4.27 Å, all at 4.89 Å and none at 6.00 Å)", "energy_meV_per_magnetic_atom": -1.5}, {"order": "spins opposed in none of the Eu–Eu pairs at 4.27 Å, all at 4.89 Å and all at 6.00 Å", "energy_meV_per_magnetic_atom": -1.4}, {"order": "spins opposed in none of the Eu–Eu pairs at 4.27 Å, none at 4.89 Å and all at 6.00 Å", "energy_meV_per_magnetic_atom": -0.6}, {"order": "parallel spins", "energy_meV_per_magnetic_atom": 0}, {"order": "spins opposed in all of the Eu–Eu pairs at 4.27 Å, none at 4.89 Å and all at 6.00 Å", "energy_meV_per_magnetic_atom": 0.2}]}, "ground_state": {"method": "r²SCAN+rVV10", "program": "dft", "energy_above_hull_meV_per_atom": 2}, "notes_on_the_results": {"notes": ["By their coarse meshes of k-points, the list's energies can be several meV off.", "Spins are parallel out to 4.27 Å, and opposed in all of the Eu–Eu pairs at 4.89 Å and in none at 6.00 Å. The spins form alternating (100) layers, 4.9 Å apart.", "This is the lowest state found from 12 collinear starts. The list's distances and energies, per Eu, are from rougher runs with fewer k-points, on the structure relaxed from parallel spins. With the full k-points, and relaxed only where that promised a gain, this state lies 1.5 meV per Eu below parallel spins. Relaxing this order promised next to no gain, so its structure is the one to which the parallel start relaxed. The list leaves out further states, from +0.2 up."]}}